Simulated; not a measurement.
{"step": "Al(CH3)2* + CuI* → Al(CH3)2I* + Cu*", "face": "η₂-CuAl(001)", "about": "Part of a network of reactions for the thermal atomic layer deposition of CuAl on itself. The slab was cut from the crystal at rev-vdW-DF2's lattice (a = 12.064, b = 4.085, c = 6.914 Å), and is 11.3 Å thick, with its lowest 70% of atoms held and Al and Cu outermost. That cell is monoclinic, with β = 124.9°. In rev-vdW-DF2 it had the lowest surface energy of 43 endings of 6 low-index faces that aren't polar, each in its smallest cell, at chemical potentials midway between those of the film's equilibria with its two neighbouring solids. In rev-vdW-DF2's tests of this slab with Cl, CO and an adatom, a finer k-mesh than the energies' moved an energy of adsorption by up to 0.02 eV (1.6%), a wider cell (where the site was the same) by 0.01 eV (1.1%), and more held layers by 0.05 eV (3.6%), where the percentages are of those energies' mean size. The film is taken to be this form of the crystal, though it may grow in another, or be amorphous.", "method": "Plane-wave PAW DFT in our DFT code. rev-vdW-DF2 made the structures and vibrations, from starts that learned potentials proposed, and r²SCAN+rVV10, optB88-vdW and RPBE are single points on those structures. optB88-vdW is close kin to rev-vdW-DF2, so their agreement shows little, and RPBE has no dispersion, so it binds large fragments too weakly. A star marks what is adsorbed. Each fragment is alone in its cell on a clean face, where a film that grows is crowded and rough. Energies are electronic, with no zero-point energy unless they say so. The slab is Al60Cu55, with its lowest 80 atoms held, in a cell of 1.23 nm² by 30 Å, with a dipole correction. Its k-mesh is 2×2 shifted for structures and 3×3 shifted for energies, which are extrapolated from a Gaussian smearing of 0.2 eV. Each energy had a search for lower electronic states. rev-vdW-DF2's also tested for a magnet, and the other methods have spin only where it found one. Wavenumbers are with the slab held still, so by the reduced mass the stretch of a bond to one of its atoms is too low, by up to about half where that atom is much the lighter. Reactants and products are each at their lowest found, and apart, from runs that aren't among those timed here. For a metal complex that any cycle doses, a whole silane, H2, O2, O3 and N2O, that is only among the forms in which it lands from the gas. Atoms count as bonded within 1.22 times the sum of their covalent radii plus 0.1 Å, and hollows of different stacking aren't told apart.", "search": "The learned potential PET-MAD began 18 scans and 40 guesses with the bonds half made, and refined the lowest, which it also tried at 24 other places. Another learned potential climbed from 32 copies of the lowest tops. DFT tried 3 of the lowest paths, and a lower one may exist. Moves between sites and conformers are taken to be faster than the step. One calculator jumped between all these structures, which is the likely cause of any warning on its trajectory's energy.", "known_errors": ["Against 15 barriers of small molecules on Ru, Rh, Ir and NiAl, derived from measurements (three are those of functionals that match molecular beams, one of them RPBE), the mean absolute error was 0.41 eV (46% of the mean size) in rev-vdW-DF2, 0.50 (55%) in r²SCAN+rVV10, 0.35 (39%) in optB88-vdW and 0.16 (18%) in RPBE. On average rev-vdW-DF2 put the 7 from the gas 0.56 eV (77%) too low, the 5 splittings on the surface 0.29 eV (31%) too low and the 3 recombinations 0.28 eV (22%) too high. In rev-vdW-DF2, 29 differences between them of over 0.2 eV (0.87 on average) were 58% off, and 86% had the right sign. So rev-vdW-DF2 missed our pass mark (0.2 eV and 25%, with differences under 50% off and 85% right in sign). RPBE met it. Trends between faces are barely tested. No measured case had a halogen, a precursor or a large ligand, or was on Mo or a silicide.", "In all 26 whole reactions that were checked against tabulated enthalpies (of metal halides, carbonyls and RuO₄), all four methods put the way from the gaseous precursor to the film too far uphill, by a mean 1.6 to 1.9 eV a molecule (47% to 57% of the mean size). Their spread doesn't show this error, and how it's shared among the steps is unknown.", "A random 162 steps were searched again on PET-MAD alone, about three times as hard and from another seed. In rev-vdW-DF2 its top was over 0.1 eV lower (about 14% of a typical barrier) in 24, and that much higher in 11. Only 10 of the lower ones were converged saddles that lead to the products, and those were at most 0.5 eV lower.", "As a test of the program alone, VASP made r²SCAN+rVV10 single points on the same structures for 1099 steps of smaller fragments without spin. Its barriers differed from our DFT code's by a mean 0.004 eV (0.6% of their mean size), and by at most 0.03."], "outcome": "The top is a saddle that was converged on DFT's forces, with a negative curvature along its mode. DFT relaxations from its two sides gave the structures before and after it. Those could stop at 0.05 eV/Å, so either may be a shelf and no true minimum.", "top_above_the_reactants_eV": {"rev-vdW-DF2": 0.72, "r²SCAN+rVV10": 0.83, "optB88-vdW": 0.69, "RPBE": 0.74, "range": "0.14 eV, 19% of their mean size (0.14 eV without RPBE)"}, "reaction_energy_eV": {"rev-vdW-DF2": 0.25, "r²SCAN+rVV10": 0.4, "optB88-vdW": 0.19, "RPBE": 0.27, "range": "0.21 eV, 76% of their mean size (0.21 eV without RPBE)", "signs": "agree"}, "rates": {"about": "By transition-state theory, at kT/h over the highest in free energy of the top and the two sides, with no tunnelling, diffusion or count of equivalent paths. Where two fragments meet, a constant is per site, and is to be multiplied by both coverages. The adsorbate's atoms vibrate harmonically on a rigid slab, with imaginary modes and those under 50 cm⁻¹ raised to that, which understates the entropy of what is loosely bound.", "°C": [200, 300, 400], "forward": {"rev-vdW-DF2_zero_point_change_to_the_top_eV": -0.01, "rev-vdW-DF2_prefactor_over_the_top_at_300_°C_per_s": "4.8e+12", "log10_rate_constant_per_s": {"rev-vdW-DF2": [5.1, 6.4, 7.4], "r²SCAN+rVV10": [3.9, 5.4, 6.5], "optB88-vdW": [5.4, 6.7, 7.6], "RPBE": [4.8, 6.2, 7.2], "range": [1.5, 1.3, 1.1], "range_without_RPBE": [1.5, 1.3, 1.1]}}, "backward": {"rev-vdW-DF2_zero_point_change_to_the_top_eV": -0.02, "rev-vdW-DF2_prefactor_over_the_top_at_300_°C_per_s": "9.2e+12", "log10_rate_constant_per_s": {"rev-vdW-DF2": [8.2, 9.0, 9.7], "r²SCAN+rVV10": [8.5, 9.3, 9.9], "optB88-vdW": [7.8, 8.7, 9.4], "RPBE": [8.1, 9.0, 9.6], "range": [0.7, 0.6, 0.5], "range_without_RPBE": [0.7, 0.6, 0.5]}}}, "in_rev-vdW-DF2": {"apart": {"Al(CH3)2*": "Al to 3 Al and 2 Cu; C to 1 Al", "CuI*": "Cu to 3 Al and 2 Cu; I to 1 Al", "Al(CH3)2I*": "Al to 1 Al and 1 Cu; C to 1 Al; I to 1 Al", "Cu*": "Cu to 3 Al and 2 Cu"}, "along_the_path": {"before": {"eV_against_the_top_on_the_structures_mesh": -0.22, "parting_Cu10–I11_Å": 2.57, "forming_Al1–I11_Å": 4.37, "bonded": "Al to 2 Al and 1 Cu; C to 1 Al; Cu to 3 Al and 2 Cu; I to 1 Al"}, "top": {"eV_against_the_top_on_the_structures_mesh": 0.0, "parting_Cu10–I11_Å": 3.23, "forming_Al1–I11_Å": 3.86, "bonded": "Al to 2 Al and 1 Cu; C to 1 Al; Cu to 3 Al and 2 Cu; I to 2 Al"}, "after": {"eV_against_the_top_on_the_structures_mesh": -0.42, "parting_Cu10–I11_Å": 4.78, "forming_Al1–I11_Å": 2.75, "bonded": "Al to 2 Al and 1 Cu; C to 1 Al; Cu to 3 Al and 2 Cu; I to 1 Al"}}, "at_the_top": {"bonds_to_the_slab_Å": {"Al1–Cu(s)": [2.31], "Al1–Al(s)": [2.69, 3.11], "C2–Al(s)": [2.22], "Cu10–Cu(s)": [2.48, 2.59], "Cu10–Al(s)": [2.48, 2.5, 2.52], "I11–Al(s)": [2.85, 3.05]}, "own_bonds_Å": {"Al1–C2": 2.15, "Al1–C6": 1.96}, "bader_charge_e": -0.93, "bader_charges_e": {"Al1": 1.87, "C2": -0.91, "C6": -0.72, "Cu10": -0.62, "I11": -0.64}, "work_function_eV": {"clean": 4.09, "with_it": 4.08}, "d_band_centre_of_the_bonded_atoms_when_clean_eV": -3.54, "largest_move_of_a_slab_atom_Å": 0.34, "wavenumbers_cm-1": "27i 38 47 75 84 93 103 109 121 129 140 157 207 215 273 407 498 601 617 637 678 1170 1203 1364 1377 1392 1400 2891 2932 2939 2982 3004 3026", "structure_Å": "Al1 0.00 0.00 2.04; C2 -0.66 2.03 2.29; H3 -0.99 3.00 1.87; H4 -1.38 1.83 3.10; H5 0.32 2.28 2.74; C6 0.49 -0.51 3.86; H7 -0.36 -0.41 4.55; H8 0.83 -1.56 3.89; H9 1.31 0.13 4.24; Cu10 -0.27 -4.93 1.19; I11 -2.47 -2.93 2.47; Cu(s) -0.15 -0.75 -0.14; Al(s) -1.16 1.56 0.18; Al(s) 2.29 -0.55 0.00; Cu(s) -0.37 -5.06 -1.28; Al(s) 0.86 -3.03 0.04; Cu(s) -1.46 -6.90 0.02; Al(s) -2.54 -4.59 0.15; Al(s) 1.07 -6.75 0.12; Al(s) -2.59 -1.00 0.11"}}, "run_times": ["a search for a fragment's poses with the learned potential PET-MAD (124 atoms): 953 s on 16 vCPUs (AMD EPYC).", "a search for a step's saddles with the learned potential PET-MAD (126 atoms): 2,034 s on 16 vCPUs (Intel Xeon).", "rev-vdW-DF2 search for a saddle and its ends in our DFT code, with the learned potential PET-MAD choosing the steps (126 atoms): 1,783 s on 16 vCPUs (Intel Xeon).", "rev-vdW-DF2 relaxation of a slab in our DFT code (115 atoms): 109 s on 16 vCPUs (Intel Xeon).", "rev-vdW-DF2 single point on a slab in our DFT code, with a search for lower electronic states, 3 runs (115 to 126 atoms): 36 to 521 s each on 16 vCPUs (AMD EPYC).", "r²SCAN+rVV10 single point on a slab in our DFT code, with a search for lower electronic states, 2 runs (115 to 126 atoms): 228 to 351 s each on 16 vCPUs (AMD EPYC).", "optB88-vdW single point on a slab in our DFT code, with a search for lower electronic states, 2 runs (115 to 126 atoms): 76 to 135 s each on 16 vCPUs (AMD EPYC, Intel Xeon).", "RPBE single point on a slab in our DFT code, with a search for lower electronic states, 2 runs (115 to 126 atoms): 85 to 106 s each on 16 vCPUs (AMD EPYC).", "searches for saddles and their ends with a learned potential, and not DFT (126 atoms): 18 s on one shared H100.", "rev-vdW-DF2 force constants of an adsorbate by finite differences in our DFT code, 2 runs (126 atoms): 1,115 to 1,361 s each on 16 vCPUs (AMD EPYC, Intel Xeon)."]}